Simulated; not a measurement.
{"material": "amorphous SiO₂/largely crystalline HfO₂ with an oxide layer of 50% Ba and 50% V", "family": "dipole layers between amorphous silica and largely crystalline hafnia", "design": {"dopant": "Ba", "codopant": "V", "share": 50}, "added_cations_1e14_per_cm2": {"Ba": 3.63, "V": 3.63}, "method": "Learned potentials made this structure. NEP89 quenched the two films, and PET-MAD relaxed them, and then, with every mass set to 25 u, melted the middle of the stack at 5000 K, held it at 3200 K for 4.5 ps, cooled it to 1400 K in 9 ps and then to 100 K, and relaxed it. r²SCAN at 500 eV (PAW, Γ point, dipole correction) then relaxed it for up to 12 steps, towards 0.12 eV/Å. Atoms tagged 0 stayed where the potentials put them, and those tagged 2 moved as one body. The undoped stacks' and crystalline oxides' values were calculated beforehand in the DFT code, with the same PAW files. A threshold shift is the vacuum step of a blank, which is the same stack with a layer of HfO₂, less this stack's.", "check_against_measurements": "This method missed its check: for six elements, differences between mean shifts were 0.32 V off, where 0.25 was allowed and predicting no change gives 0.44. That supports a large change's direction, and not its size. The other quantities are unchecked. No measured shift was compared for Ba. No measured shift was compared for V.", "limits": "There is no silicon channel, gate metal or fixed charge, and the layer was put at the interface by hand. The potentials have no explicit long-range electrostatics. PET-MAD's energies favour large dipoles more than r²SCAN's do, so it probably exaggerates differences between layers. The slab's free faces can set its gap. The melt's height is fixed by an assumed volume for each oxide, which the added thickness mostly repeats.", "note": "This is one small glass. Its step scatters from glass to glass by 0.6 to 1.2 V, depending on the layer, so only the mean of many is a prediction. A state's shares are as the DFT code divides it among the atoms, and another division would give other shares.", "zero_of_the_shifts": "The blank only adds HfO₂ to HfO₂, which should shift nothing, yet its vacuum step lies 0.26 ± 0.05 V from that of the stack with no layer, for an unknown cause. So the zero of these shifts is unsure by about that much, and those from the blank were mostly more negative than the measured ones.", "threshold_shift_of_all_cells_V": {"mean": -0.621, "standard_error": 0.083, "cells": 127, "mean_from_the_stack_with_no_layer": -0.362}, "r2SCAN": {"vacuum_step_hafnia_less_silica_eV": -1.153, "slab_gap_eV": 2.489, "highest_filled_state_shares": {"O": 0.95, "Si": 0.01, "Hf": 0.02, "V": 0.01, "Ba": 0.01}, "lowest_empty_state_shares": {"O": 0.25, "Si": 0.0, "Hf": 0.03, "V": 0.71, "Ba": 0.0}, "threshold_shift_V": 0.185, "largest_force_left_eV_per_angstrom": 0.119, "dopants": {"Ba": {"effective_coordination_number": 6.14, "oxygen_bond_angstrom": 2.715, "share_of_its_oxygens_on_Si": 0.39, "share_of_its_oxygens_on_Hf": 0.52}, "V": {"effective_coordination_number": 3.76, "oxygen_bond_angstrom": 1.717, "share_of_its_oxygens_on_Si": 0.06, "share_of_its_oxygens_on_Hf": 0.71}}, "Si_O_Si_bridges": 43, "oxygens_on_one_Si": 10, "O_O_bonds": 0}, "structure_from_the_learned_potentials": {"cell_angstrom": [10.5, 10.5, 30.0], "elements": "O O O Si O O Si O O Si Si Si O O Si Si O Si O Si O Si Si Si O O Si O Si O O O Si Si O O Si O O Si O O Si O O O O O O O O O O Si O Si Si O O Si O O O O O O O O Si O O O O Hf Hf O O O O O O O O Hf Hf O O Hf O O O Hf O O O O Hf Hf O O O O Hf O Hf O O O Hf O Hf Hf O O O O O Hf Hf Hf O O O Hf Hf O O Hf O Hf O O O Hf O Hf O O O O Hf O Hf O O V V O Ba O V O Ba O O O O O V O Ba O Ba O O O", "tags": "0110111100111100010000100000110111010111101111010000110011100111100010102121122122212112121111111122221112222122121112211221221112222211211222111111111111111111111111", "positions_angstrom": [[9.99, 1.163, 5.473], [6.37, 0.595, 11.113], [4.154, 6.373, 14.299], [6.334, 0.602, 7.262], [10.346, 8.465, 9.408], [8.23, 3.79, 18.598], [9.372, 3.98, 11.189], [1.136, 10.252, 10.974], [8.33, 4.993, 7.965], [7.31, 4.896, 9.229], [1.032, 2.944, 8.955], [4.135, 8.632, 9.839], [9.07, 0.021, 10.599], [9.449, 5.546, 11.729], [10.016, 8.405, 7.853], [2.273, 7.023, 7.083], [2.165, 5.665, 6.185], [6.557, 7.509, 11.088], [5.89, 4.426, 8.549], [10.462, 2.546, 6.262], [2.137, 4.033, 8.254], [7.879, 7.685, 6.039], [4.281, 4.094, 11.696], [8.198, 4.75, 6.348], [9.816, 9.944, 7.352], [5.176, 10.099, 6.71], [4.969, 8.501, 6.932], [7.59, 0.715, 6.244], [5.075, 1.458, 11.72], [6.86, 6.246, 10.085], [8.616, 7.689, 7.477], [3.132, 3.438, 12.63], [0.206, 6.563, 11.976], [10.25, 9.348, 10.749], [2.608, 6.528, 8.608], [8.015, 3.895, 10.277], [9.007, 10.452, 6.027], [0.308, 7.533, 15.484], [3.646, 5.216, 10.705], [7.447, 10.245, 10.216], [2.842, 1.611, 14.798], [3.49, 7.952, 6.488], [5.641, 6.043, 13.698], [7.618, 8.653, 10.61], [0.15, 3.561, 10.175], [5.236, 1.815, 13.266], [8.546, 9.016, 5.276], [9.317, 3.008, 12.445], [6.987, 0.029, 8.628], [0.841, 7.789, 7.132], [8.214, 6.169, 5.506], [1.482, 3.083, 5.901], [2.979, 7.821, 10.632], [6.008, 2.31, 20.145], [6.249, 7.796, 6.194], [5.566, 3.624, 7.15], [2.59, 6.325, 10.19], [6.459, 7.07, 12.658], [1.979, 1.778, 9.597], [2.477, 4.132, 6.669], [10.492, 2.224, 7.844], [4.978, 2.869, 10.864], [5.253, 8.487, 10.972], [3.35, 9.978, 9.338], [5.43, 4.736, 12.683], [5.664, 2.043, 7.463], [4.088, 3.887, 6.522], [4.992, 8.235, 8.521], [2.498, 0.434, 10.318], [6.736, 4.058, 6.102], [1.107, 6.109, 10.707], [9.41, 3.754, 5.918], [3.601, 0.455, 22.71], [1.202, 9.216, 19.311], [2.189, 5.712, 23.195], [10.328, 0.409, 18.83], [2.596, 7.666, 19.058], [8.81, 2.213, 24.675], [8.812, 9.209, 24.676], [2.804, 5.715, 20.887], [1.074, 0.462, 22.91], [6.325, 3.963, 22.911], [0.752, 9.213, 24.722], [3.789, 7.598, 20.623], [10.106, 0.461, 24.302], [6.192, 9.016, 17.424], [6.614, 5.726, 14.945], [2.19, 9.212, 23.196], [4.919, 2.201, 21.381], [8.811, 5.713, 24.678], [7.691, 0.093, 18.925], [10.263, 0.631, 16.746], [10.108, 2.224, 20.591], [10.212, 9.238, 20.726], [7.886, 5.672, 21.086], [9.443, 4.757, 16.337], [9.224, 7.324, 20.571], [9.12, 4.144, 20.502], [8.853, 7.456, 22.718], [3.56, 9.209, 24.669], [8.854, 0.457, 22.719], [0.751, 2.213, 24.723], [1.46, 5.86, 18.909], [7.498, 2.189, 20.854], [2.223, 6.196, 14.938], [6.326, 0.464, 22.91], [3.6, 3.959, 22.712], [1.072, 3.962, 22.908], [4.853, 7.462, 24.297], [10.441, 5.669, 20.737], [7.441, 9.213, 23.203], [2.188, 2.213, 23.195], [7.693, 9.175, 21.076], [5.999, 2.212, 24.724], [5.315, 6.999, 19.541], [1.157, 9.513, 17.188], [4.936, 3.306, 15.483], [4.853, 0.461, 24.296], [10.106, 3.961, 24.302], [1.21, 2.254, 19.277], [2.425, 2.282, 21.048], [1.075, 7.461, 22.909], [6.326, 7.463, 22.912], [3.747, 3.858, 20.65], [4.853, 3.961, 24.296], [6.0, 5.711, 24.724], [8.876, 2.126, 16.485], [8.993, 0.386, 20.492], [8.02, 7.455, 18.995], [7.44, 2.213, 23.202], [3.558, 2.21, 24.666], [3.56, 5.713, 24.667], [0.753, 5.711, 24.722], [10.105, 7.461, 24.301], [0.678, 2.351, 17.28], [6.502, 8.641, 19.44], [3.602, 7.457, 22.711], [4.952, 9.304, 20.658], [2.122, 5.953, 17.027], [8.85, 3.96, 22.719], [7.44, 5.712, 23.204], [6.0, 9.214, 24.723], [3.848, 0.498, 20.609], [0.424, 10.428, 14.901], [6.386, 1.117, 16.406], [9.483, 3.536, 17.411], [7.137, 10.46, 17.216], [10.251, 8.174, 11.903], [7.274, 2.994, 14.338], [2.402, 0.532, 19.17], [1.196, 8.946, 15.53], [5.508, 3.779, 19.587], [4.82, 5.081, 17.23], [3.565, 0.746, 11.508], [0.114, 4.147, 18.844], [5.356, 1.102, 19.283], [1.042, 6.262, 13.312], [2.43, 9.257, 21.061], [3.662, 2.962, 14.428], [8.599, 9.916, 16.412], [0.98, 1.799, 12.959], [2.512, 4.222, 14.963], [8.368, 7.16, 16.379], [2.626, 3.863, 19.002], [2.662, 8.41, 15.014], [0.129, 7.429, 18.917]]}, "structure_after_r2SCAN": {"cell_angstrom": [10.5, 10.5, 30.0], "elements": "O O O Si O O Si O O Si Si Si O O Si Si O Si O Si O Si Si Si O O Si O Si O O O Si Si O O Si O O Si O O Si O O O O O O O O O O Si O Si Si O O Si O O O O O O O O Si O O O O Hf Hf O O O O O O O O Hf Hf O O Hf O O O Hf O O O O Hf Hf O O O O Hf O Hf O O O Hf O Hf Hf O O O O O Hf Hf Hf O O O Hf Hf O O Hf O Hf O O O Hf O Hf O O O O Hf O Hf O O V V O Ba O V O Ba O O O O O V O Ba O Ba O O O", "tags": "0110111100111100010000100000110111010111101111010000110011100111100010102121122122212112121111111122221112222122121112211221221112222211211222111111111111111111111111", "positions_angstrom": [[9.99, 1.163, 5.473], [6.412, 0.626, 11.1], [4.329, 6.494, 14.122], [6.334, 0.602, 7.262], [10.361, 8.495, 9.402], [8.508, 4.037, 18.177], [9.376, 4.028, 11.13], [1.179, 10.262, 10.96], [8.33, 4.993, 7.965], [7.31, 4.896, 9.229], [1.035, 2.951, 8.938], [4.159, 8.652, 9.842], [9.106, 0.064, 10.594], [9.419, 5.608, 11.612], [10.016, 8.405, 7.853], [2.273, 7.023, 7.083], [2.165, 5.665, 6.185], [6.624, 7.551, 11.005], [5.89, 4.426, 8.549], [10.462, 2.546, 6.262], [2.137, 4.033, 8.254], [7.879, 7.685, 6.039], [4.378, 4.149, 11.605], [8.198, 4.75, 6.348], [9.816, 9.944, 7.352], [5.176, 10.099, 6.71], [4.969, 8.501, 6.932], [7.59, 0.715, 6.244], [5.12, 1.515, 11.659], [6.888, 6.275, 10.024], [8.616, 7.689, 7.477], [3.242, 3.519, 12.55], [0.199, 6.584, 11.893], [10.282, 9.384, 10.741], [2.608, 6.528, 8.608], [8.0, 3.878, 10.265], [9.007, 10.452, 6.027], [0.52, 7.745, 15.19], [3.709, 5.277, 10.65], [7.491, 10.29, 10.194], [2.931, 1.72, 14.77], [3.49, 7.952, 6.488], [5.79, 6.105, 13.55], [7.661, 8.693, 10.518], [0.157, 3.599, 10.138], [5.277, 1.923, 13.191], [8.546, 9.016, 5.276], [9.372, 3.087, 12.401], [6.987, 0.029, 8.628], [0.841, 7.789, 7.132], [8.214, 6.169, 5.506], [1.482, 3.083, 5.901], [2.999, 7.852, 10.639], [6.292, 2.582, 19.716], [6.249, 7.796, 6.194], [5.566, 3.624, 7.15], [2.612, 6.359, 10.182], [6.637, 7.138, 12.573], [1.978, 1.797, 9.604], [2.477, 4.132, 6.669], [10.492, 2.224, 7.844], [5.038, 2.904, 10.77], [5.293, 8.499, 10.957], [3.376, 9.994, 9.324], [5.563, 4.804, 12.534], [5.664, 2.043, 7.463], [4.088, 3.887, 6.522], [4.992, 8.235, 8.521], [2.527, 0.45, 10.304], [6.736, 4.058, 6.102], [1.113, 6.136, 10.635], [9.41, 3.754, 5.918], [3.904, 0.726, 22.281], [1.494, 9.482, 18.897], [2.491, 5.982, 22.766], [10.616, 0.664, 18.424], [2.879, 7.921, 18.646], [9.112, 2.484, 24.245], [9.114, 9.48, 24.246], [3.077, 5.982, 20.476], [1.376, 0.733, 22.48], [6.627, 4.234, 22.481], [1.054, 9.483, 24.292], [4.075, 7.871, 20.197], [10.408, 0.732, 23.872], [6.491, 9.181, 17.012], [6.754, 5.761, 14.792], [2.492, 9.482, 22.766], [5.213, 2.462, 20.959], [9.113, 5.984, 24.248], [7.967, 0.324, 18.509], [10.557, 0.851, 16.354], [10.397, 2.484, 20.178], [10.513, 9.519, 20.328], [8.177, 5.935, 20.66], [9.72, 4.934, 15.881], [9.516, 7.599, 20.158], [9.387, 4.395, 20.074], [9.155, 7.727, 22.288], [3.862, 9.48, 24.239], [9.156, 0.728, 22.289], [1.053, 2.483, 24.293], [1.703, 6.114, 18.615], [7.785, 2.458, 20.421], [2.363, 6.323, 14.705], [6.628, 0.735, 22.48], [3.902, 4.23, 22.282], [1.374, 4.232, 22.478], [5.155, 7.732, 23.867], [10.729, 5.928, 20.326], [7.744, 9.484, 22.773], [2.49, 2.484, 22.765], [7.994, 9.417, 20.647], [6.301, 2.483, 24.294], [5.597, 7.229, 19.146], [1.47, 9.759, 16.781], [5.088, 3.354, 15.423], [5.155, 0.732, 23.866], [10.408, 4.232, 23.872], [1.495, 2.517, 18.86], [2.721, 2.547, 20.62], [1.377, 7.732, 22.479], [6.629, 7.734, 22.482], [4.038, 4.122, 20.232], [5.155, 4.232, 23.866], [6.302, 5.982, 24.294], [9.128, 2.31, 16.135], [9.282, 0.64, 20.067], [8.313, 7.683, 18.582], [7.742, 2.484, 22.772], [3.86, 2.481, 24.236], [3.862, 5.984, 24.237], [1.055, 5.981, 24.292], [10.408, 7.732, 23.871], [0.929, 2.604, 16.864], [6.796, 8.859, 19.027], [3.904, 7.728, 22.281], [5.242, 9.57, 20.204], [2.28, 6.204, 16.714], [9.153, 4.231, 22.289], [7.743, 5.983, 22.774], [6.302, 9.485, 24.293], [4.142, 0.767, 20.167], [0.627, 10.599, 14.496], [6.657, 1.216, 15.924], [9.766, 3.751, 16.996], [7.433, 10.626, 16.804], [10.269, 8.198, 11.885], [7.399, 3.114, 14.187], [2.689, 0.806, 18.74], [1.432, 9.14, 15.132], [5.802, 4.059, 19.188], [4.995, 5.358, 16.898], [3.614, 0.797, 11.463], [0.375, 4.397, 18.44], [5.634, 1.386, 18.842], [1.038, 6.191, 13.192], [2.731, 9.534, 20.634], [3.822, 3.019, 14.366], [8.916, 10.092, 16.059], [1.114, 2.059, 12.792], [2.742, 4.369, 14.836], [8.581, 7.333, 15.976], [2.899, 4.133, 18.603], [2.845, 8.545, 14.539], [0.409, 7.709, 18.549]]}, "run_times": ["melt and quench of 2 cells with the learned potential PET-MAD, 64 runs (166 atoms): 2,913 to 5,235 s each on 4 vCPUs (AMD EPYC, Intel Xeon).", "r²SCAN relaxation, 128 runs (166 atoms): 122 to 1,188 s each on 16 vCPUs (AMD EPYC, Intel Xeon).", "HSE06 single point, 4 runs (166 atoms): 581 to 1,053 s each on 16 vCPUs (AMD EPYC)."]}